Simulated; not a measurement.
{"formula": "Zn2Co3O8", "space_group": "P-1", "property": "magnetic ground state among collinear orders", "method": {"name": "r²SCAN+U (U = 2.3 eV on Co)", "program": "dft", "known_error": "On oxides and halides with a U in our tests, it told rightly whether a magnet has a net moment or is an antiferromagnet in 158 of 184, missed measured ordered moments by 0.3 μB on average, and gave an order to 10 of 11 that really have none. Its competing phases and elements may have used any of our builds. Put on one zero, their energies agreed within 0.13 meV per atom in nine of ten, but about one magnetic run in fifty ended in another state."}, "notes": ["The moments are spins alone, and a site's is that within a sphere whose radius is about 0.4 of its atom's shortest bond.", "A label such as Co1 counts that element's sites, in the structure's order.", "In our tests on oxides, the gap in r²SCAN with a U missed measured ones by 0.5 eV on average, and was about as often too wide as too narrow.", "With a U, an order of the d orbitals can distort a crystal far more than it really does."], "caution": "Some of these results are doubtful; see the notes after them.", "structure": {"cell": {"a": 4.837, "b": 5.535, "c": 5.595, "alpha": 60.89, "beta": 89.37, "gamma": 78}, "sites": [["Zn", "2i", 0.1163, 0.5798, 0.705], ["Co", "1a", 0, 0, 0], ["Co", "2i", 0.4946, 0.999, 0.2539], ["O", "2i", 0.1271, 0.2226, 0.6646], ["O", "2i", 0.1298, 0.2249, 0.1171], ["O", "2i", 0.3814, 0.797, 0.0938], ["O", "2i", 0.4095, 0.7898, 0.5938]], "relaxed_in": "r²SCAN+U (U = 2.3 eV on Co)", "starting_structure": "a calculated one from the Materials Project"}, "values": {"magnetic_order": "antiferromagnetic", "kind_of_order_is_decided_in_this_method": true, "net_moment_μB_per_formula_unit": 0.0, "site_moments_μB": {"Co1": [1.01, -1.01], "Co2": [0.8, -0.8], "O3": [0.11, -0.11], "O4": [0.11, -0.11]}, "list_of_orders": [{"order": "the ground state's order (spins opposed in none of the Co2–Co2 pairs at 2.76 Å, none of the Co1–Co2 pairs at 2.79 Å, all at 2.81 Å, all of the Co2–Co2 pairs at 4.81 Å and none at 4.86 Å)", "energy_meV_per_magnetic_atom": -4.4}, {"order": "spins opposed in all of the Co2–Co2 pairs at 2.76 Å, half of the Co1–Co2 pairs at 2.79 Å, half at 2.81 Å, all of the Co2–Co2 pairs at 4.81 Å and all at 4.86 Å", "energy_meV_per_magnetic_atom": -3.3}, {"order": "spins opposed in all of the Co2–Co2 pairs at 2.76 Å, none of the Co1–Co2 pairs at 2.79 Å, all at 2.81 Å, all of the Co2–Co2 pairs at 4.81 Å and all at 4.86 Å", "energy_meV_per_magnetic_atom": -3.2}, {"order": "parallel spins", "energy_meV_per_magnetic_atom": 0}]}, "ground_state": {"method": "r²SCAN+U", "program": "dft", "energy_above_hull_meV_per_atom": 148}, "notes_on_the_results": {"notes": ["By their coarse meshes of k-points, the list's energies can be several meV off.", "The crystal's relaxation began in space group C2/m with 13 atoms in the primitive cell, and didn't keep that symmetry.", "Another structure of this formula, one from the Materials Project in space group P6_3mc, lies 35 meV per atom below the crystal.", "Spins are parallel out to 2.79 Å, and opposed in all of the Co1–Co2 pairs at 2.81 Å and in all of the Co2–Co2 pairs at 2.84 Å. The spins form alternating (111) layers, 0.9 to 1.8 Å apart.", "This is the lowest state found from 28 collinear starts. The list's distances and energies, per Co, are from rougher runs with fewer k-points, on the structure relaxed from parallel spins. With the two compared states relaxed and with the full k-points, this state lies 4.5 meV per Co below parallel spins. The list leaves out further states, from −3.1 up.", "The electrons with a U may settle in several states, and this is the lowest that a search found in this cell. The orbitals with a U have less symmetry than the starting structure, and the atoms were free to follow. A run that starts from free atoms' orbitals, with high parallel spins, ends instead in another insulating state. That lies 13 meV per atom above the lowest state that a search of the orbitals finds, with both on a starting guess that a learned potential had relaxed and DFT hadn't."]}}